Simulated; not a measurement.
{"material": "amorphous Si₀.₈Be₀.₂O₁.₈ on 4H-SiC", "family": "amorphous insulators on GaN and silicon carbide", "design": {"channel": "4H-SiC", "host": "Si", "guest": "Be", "share": 0.2, "nitrogen": 0}, "what": "one periodic stack of amorphous Si₀.₈Be₀.₂O₁.₈ and 4H-SiC(0001), with two interfaces", "formula": "Be8C120H24O84Si152", "method": "Quenched from the melt with the learned potential PET-MAD, and partly relaxed in r²SCAN with the channel's inner planes held. The barriers use this stack's line-up, HSE06 edges for the channel, and dielectric-dependent PBE0 edges for the vibrating glass. The channel is two mirrored halves, whose backs are capped with hydrogen and face each other across a gap.", "check_against_measurements": {"summary": "Barriers for holes were compared with 18 photoemission values from three groups, mostly of simple oxides on GaN. A change of insulator within one group's values was 0.63 eV off, against 1.03 eV for predicting no change, but among the metal oxides alone it was hardly better than predicting no change. Barriers for electrons failed the same check (1.6 eV off, no better than no change), and oxynitrides, the interface's own dipole and the other properties are unchecked.", "properties": {"barrier for holes": {"bar": "missed, with an error in a change of 0.63 eV, where 0.5 was allowed and predicting no change gives 1.03", "least_change_taken_as_resolved": "0.65 eV"}}, "failed": {"barrier for electrons": "an error in a change of 1.63 eV, against a bar of 0.50 and 1.60 for predicting no change"}}, "known_limit": "Against 12 measured cases on GaN and SiC, ten of this method's conduction edges were within about 0.8 eV, as often high as low. MgO's was about 3 eV too low, and that of an oxide of Al and Ti 1.5 eV too high. So a change in the barrier for electrons between insulators was no better than predicting none.", "caveats": ["By our own rule, a cell is partly crystallised if its cations' strongest Bragg peak is over half a perfect crystal's. Glassy ones have 0.15 to 0.4 of it, and some lie between.", "The hybrid's gaps of these glasses can miss those of real films by about 2 eV either way. Silica's is 9.9 eV against a measured 8.9 (Afanas'ev and Stesmans, 2000), and MgO's barriers on GaN are 2.3 eV for holes and 0.1 for electrons, against a measured 1.2 and 2.8 (Supardan and colleagues, 2019)."], "against_photoemission": "This very pair wasn't compared. In the check's SiO₂ on 4H-SiC, the insulator's conduction edge over the channel's valence edge is 0.13 eV above one group's measured value, and the barrier for holes is 0.88 eV above one group's measured value. This design may miss by another amount.", "quench_ps": 13.8, "partly_crystallised": false, "strongest_bragg_peak_of_the_cations": 0.194, "barriers_ev": {"electrons": 3.964, "holes": 2.188}, "r2scan_gap_at_one_k_point_ev": 0.133, "largest_force_left_ev_angstrom": 0.084, "structure_from_learned_potential": {"lattice_angstrom": [[9.228, 5.328, 0.0], [-9.228, 5.328, 0.0], [0.0, 0.0, 45.92]], "sites_fractional": [["Si", 0.9967, 0.5108, 0.5973], ["Si", 0.1653, 0.8405, 0.5939], ["Si", 0.9939, 0.9984, 0.5952], ["Si", 0.1648, 0.3377, 0.5902], ["Si", 0.3285, 0.6795, 0.5989], ["Si", 0.3359, 0.1738, 0.5965], ["Si", 0.5016, 0.501, 0.5977], ["Si", 0.6604, 0.8351, 0.5977], ["Si", 0.4946, 0.0028, 0.5966], ["Si", 0.6603, 0.3343, 0.5961], ["Si", 0.8315, 0.6688, 0.5957], ["Si", 0.8303, 0.1715, 0.596], ["C", 0.1638, 0.6703, 0.5824], ["C", 0.3326, 0.0074, 0.5818], ["C", 0.1647, 0.1695, 0.5837], ["C", 0.3333, 0.5078, 0.5865], ["C", 0.4961, 0.8363, 0.5832], ["C", 0.4976, 0.3375, 0.5815], ["C", 0.664, 0.6697, 0.5838], ["C", 0.8286, 0.0025, 0.5833], ["C", 0.6627, 0.1682, 0.5833], ["C", 0.8288, 0.5002, 0.5826], ["C", 0.9968, 0.8349, 0.5816], ["C", 0.9993, 0.3409, 0.5837], ["Si", 0.1664, 0.6672, 0.5417], ["Si", 0.3339, 0.0017, 0.5414], ["Si", 0.1666, 0.1667, 0.5414], ["Si", 0.3341, 0.5023, 0.5421], ["Si", 0.4991, 0.8339, 0.5422], ["Si", 0.5002, 0.3341, 0.5413], ["Si", 0.6662, 0.6669, 0.5423], ["Si", 0.8315, 0.9996, 0.542], ["Si", 0.6652, 0.1663, 0.542], ["Si", 0.8325, 0.5, 0.5418], ["Si", 0.9991, 0.833, 0.5412], ["Si", 0.9997, 0.3349, 0.5414], ["C", 0.1667, 0.5, 0.5284], ["C", 0.3333, 0.8333, 0.5284], ["C", 0.1667, 1.0, 0.5284], ["C", 0.3333, 0.3333, 0.5284], ["C", 0.5, 0.6667, 0.5284], ["C", 0.5, 0.1667, 0.5284], ["C", 0.6667, 0.5, 0.5284], ["C", 0.8333, 0.8333, 0.5284], ["C", 0.6667, 1.0, 0.5284], ["C", 0.8333, 0.3333, 0.5284], ["C", 0.0, 0.6667, 0.5284], ["C", 0.0, 0.1667, 0.5284], ["Si", 0.1667, 0.5, 0.4871], ["Si", 0.3333, 0.8333, 0.4871], ["Si", 0.1667, 1.0, 0.4871], ["Si", 0.3333, 0.3333, 0.4871], ["Si", 0.5, 0.6667, 0.4871], ["Si", 0.5, 0.1667, 0.4871], ["Si", 0.6667, 0.5, 0.4871], ["Si", 0.8333, 0.8333, 0.4871], ["Si", 0.6667, 1.0, 0.4871], ["Si", 0.8333, 0.3333, 0.4871], ["Si", 0.0, 0.6667, 0.4871], ["Si", 0.0, 0.1667, 0.4871], ["C", 0.1667, 0.6667, 0.4734], ["C", 0.3333, 0.0, 0.4734], ["C", 0.1667, 0.1667, 0.4734], ["C", 0.3333, 0.5, 0.4734], ["C", 0.5, 0.8333, 0.4734], ["C", 0.5, 0.3333, 0.4734], ["C", 0.6667, 0.6667, 0.4734], ["C", 0.8333, 0.0, 0.4734], ["C", 0.6667, 0.1667, 0.4734], ["C", 0.8333, 0.5, 0.4734], ["C", 0.0, 0.8333, 0.4734], ["C", 0.0, 0.3333, 0.4734], ["Si", 0.1667, 0.6667, 0.4323], ["Si", 0.3333, 0.0, 0.4323], ["Si", 0.1667, 0.1667, 0.4323], ["Si", 0.3333, 0.5, 0.4323], ["Si", 0.5, 0.8333, 0.4323], ["Si", 0.5, 0.3333, 0.4323], ["Si", 0.6667, 0.6667, 0.4323], ["Si", 0.8333, 0.0, 0.4323], ["Si", 0.6667, 0.1667, 0.4323], ["Si", 0.8333, 0.5, 0.4323], ["Si", 0.0, 0.8333, 0.4323], ["Si", 0.0, 0.3333, 0.4323], ["C", 1.0, 0.5, 0.4187], ["C", 0.1667, 0.8333, 0.4187], ["C", 0.0, 0.0, 0.4187], ["C", 0.1667, 0.3333, 0.4187], ["C", 0.3333, 0.6667, 0.4187], ["C", 0.3333, 0.1667, 0.4187], ["C", 0.5, 0.5, 0.4187], ["C", 0.6667, 0.8333, 0.4187], ["C", 0.5, 1.0, 0.4187], ["C", 0.6667, 0.3333, 0.4187], ["C", 0.8333, 0.6667, 0.4187], ["C", 0.8333, 0.1667, 0.4187], ["Si", 1.0, 0.5, 0.3775], ["Si", 0.1667, 0.8333, 0.3775], ["Si", 0.0, 0.0, 0.3775], ["Si", 0.1667, 0.3333, 0.3775], ["Si", 0.3333, 0.6667, 0.3775], ["Si", 0.3333, 0.1667, 0.3775], ["Si", 0.5, 0.5, 0.3775], ["Si", 0.6667, 0.8333, 0.3775], ["Si", 0.5, 1.0, 0.3775], ["Si", 0.6667, 0.3333, 0.3775], ["Si", 0.8333, 0.6667, 0.3775], ["Si", 0.8333, 0.1667, 0.3775], ["C", 0.1667, 0.6667, 0.3637], ["C", 0.3333, 0.0, 0.3637], ["C", 0.1667, 0.1667, 0.3637], ["C", 0.3333, 0.5, 0.3637], ["C", 0.5, 0.8333, 0.3637], ["C", 0.5, 0.3333, 0.3637], ["C", 0.6667, 0.6667, 0.3637], ["C", 0.8333, 0.0, 0.3637], ["C", 0.6667, 0.1667, 0.3637], ["C", 0.8333, 0.5, 0.3637], ["C", 0.0, 0.8333, 0.3637], ["C", 0.0, 0.3333, 0.3637], ["H", 0.1667, 0.6667, 0.3404], ["H", 0.3333, 0.0, 0.3404], ["H", 0.1667, 0.1667, 0.3404], ["H", 0.3333, 0.5, 0.3404], ["H", 0.5, 0.8333, 0.3404], ["H", 0.5, 0.3333, 0.3404], ["H", 0.6667, 0.6667, 0.3404], ["H", 0.8333, 0.0, 0.3404], ["H", 0.6667, 0.1667, 0.3404], ["H", 0.8333, 0.5, 0.3404], ["H", 0.0, 0.8333, 0.3404], ["H", 0.0, 0.3333, 0.3404], ["Si", 0.0089, 0.5065, 0.9989], ["Si", 0.1714, 0.8343, 0.0003], ["Si", 0.0022, 0.0019, 0.9995], ["Si", 0.1756, 0.3345, 0.9992], ["Si", 0.3357, 0.6702, 0.0008], ["Si", 0.336, 0.165, 0.9991], ["Si", 0.5027, 0.5099, 0.999], ["Si", 0.6708, 0.8392, 0.0006], ["Si", 0.504, 0.0025, 0.9996], ["Si", 0.6695, 0.339, 0.9984], ["Si", 0.8349, 0.6651, 0.9979], ["Si", 0.8352, 0.169, 0.9997], ["C", 0.1697, 0.6688, 0.015], ["C", 0.3373, 0.0003, 0.0136], ["C", 0.1694, 0.1667, 0.0134], ["C", 0.3356, 0.5033, 0.0138], ["C", 0.5027, 0.8358, 0.014], ["C", 0.502, 0.3388, 0.012], ["C", 0.6721, 0.6714, 0.0128], ["C", 0.8375, 0.0042, 0.0141], ["C", 0.6688, 0.1716, 0.0131], ["C", 0.8383, 0.5019, 0.0126], ["C", 0.0014, 0.8332, 0.0121], ["C", 0.0053, 0.3359, 0.0114], ["Si", 0.1669, 0.6669, 0.0553], ["Si", 0.3342, 0.9999, 0.0547], ["Si", 0.167, 0.1666, 0.0546], ["Si", 0.3337, 0.5003, 0.0548], ["Si", 0.5002, 0.8338, 0.055], ["Si", 0.5004, 0.3345, 0.054], ["Si", 0.6678, 0.6674, 0.0544], ["Si", 0.8341, 0.0008, 0.0549], ["Si", 0.6668, 0.1678, 0.0545], ["Si", 0.8343, 0.5004, 0.0543], ["Si", 0.9998, 0.8329, 0.0542], ["Si", 0.0009, 0.3338, 0.054], ["C", 0.1667, 0.5, 0.0684], ["C", 0.3333, 0.8333, 0.0684], ["C", 0.1667, 1.0, 0.0684], ["C", 0.3333, 0.3333, 0.0684], ["C", 0.5, 0.6667, 0.0684], ["C", 0.5, 0.1667, 0.0684], ["C", 0.6667, 0.5, 0.0684], ["C", 0.8333, 0.8333, 0.0684], ["C", 0.6667, 1.0, 0.0684], ["C", 0.8333, 0.3333, 0.0684], ["C", 0.0, 0.6667, 0.0684], ["C", 0.0, 0.1667, 0.0684], ["Si", 0.1667, 0.5, 0.1097], ["Si", 0.3333, 0.8333, 0.1097], ["Si", 0.1667, 1.0, 0.1097], ["Si", 0.3333, 0.3333, 0.1097], ["Si", 0.5, 0.6667, 0.1097], ["Si", 0.5, 0.1667, 0.1097], ["Si", 0.6667, 0.5, 0.1097], ["Si", 0.8333, 0.8333, 0.1097], ["Si", 0.6667, 1.0, 0.1097], ["Si", 0.8333, 0.3333, 0.1097], ["Si", 0.0, 0.6667, 0.1097], ["Si", 0.0, 0.1667, 0.1097], ["C", 0.1667, 0.6667, 0.1234], ["C", 0.3333, 0.0, 0.1234], ["C", 0.1667, 0.1667, 0.1234], ["C", 0.3333, 0.5, 0.1234], ["C", 0.5, 0.8333, 0.1234], ["C", 0.5, 0.3333, 0.1234], ["C", 0.6667, 0.6667, 0.1234], ["C", 0.8333, 0.0, 0.1234], ["C", 0.6667, 0.1667, 0.1234], ["C", 0.8333, 0.5, 0.1234], ["C", 0.0, 0.8333, 0.1234], ["C", 0.0, 0.3333, 0.1234], ["Si", 0.1667, 0.6667, 0.1645], ["Si", 0.3333, 0.0, 0.1645], ["Si", 0.1667, 0.1667, 0.1645], ["Si", 0.3333, 0.5, 0.1645], ["Si", 0.5, 0.8333, 0.1645], ["Si", 0.5, 0.3333, 0.1645], ["Si", 0.6667, 0.6667, 0.1645], ["Si", 0.8333, 0.0, 0.1645], ["Si", 0.6667, 0.1667, 0.1645], ["Si", 0.8333, 0.5, 0.1645], ["Si", 0.0, 0.8333, 0.1645], ["Si", 0.0, 0.3333, 0.1645], ["C", 1.0, 0.5, 0.1781], ["C", 0.1667, 0.8333, 0.1781], ["C", 0.0, 0.0, 0.1781], ["C", 0.1667, 0.3333, 0.1781], ["C", 0.3333, 0.6667, 0.1781], ["C", 0.3333, 0.1667, 0.1781], ["C", 0.5, 0.5, 0.1781], ["C", 0.6667, 0.8333, 0.1781], ["C", 0.5, 1.0, 0.1781], ["C", 0.6667, 0.3333, 0.1781], ["C", 0.8333, 0.6667, 0.1781], ["C", 0.8333, 0.1667, 0.1781], ["Si", 1.0, 0.5, 0.2193], ["Si", 0.1667, 0.8333, 0.2193], ["Si", 0.0, 0.0, 0.2193], ["Si", 0.1667, 0.3333, 0.2193], ["Si", 0.3333, 0.6667, 0.2193], ["Si", 0.3333, 0.1667, 0.2193], ["Si", 0.5, 0.5, 0.2193], ["Si", 0.6667, 0.8333, 0.2193], ["Si", 0.5, 1.0, 0.2193], ["Si", 0.6667, 0.3333, 0.2193], ["Si", 0.8333, 0.6667, 0.2193], ["Si", 0.8333, 0.1667, 0.2193], ["C", 0.1667, 0.6667, 0.2331], ["C", 0.3333, 0.0, 0.2331], ["C", 0.1667, 0.1667, 0.2331], ["C", 0.3333, 0.5, 0.2331], ["C", 0.5, 0.8333, 0.2331], ["C", 0.5, 0.3333, 0.2331], ["C", 0.6667, 0.6667, 0.2331], ["C", 0.8333, 0.0, 0.2331], ["C", 0.6667, 0.1667, 0.2331], ["C", 0.8333, 0.5, 0.2331], ["C", 0.0, 0.8333, 0.2331], ["C", 0.0, 0.3333, 0.2331], ["H", 0.1667, 0.6667, 0.2564], ["H", 0.3333, 0.0, 0.2564], ["H", 0.1667, 0.1667, 0.2564], ["H", 0.3333, 0.5, 0.2564], ["H", 0.5, 0.8333, 0.2564], ["H", 0.5, 0.3333, 0.2564], ["H", 0.6667, 0.6667, 0.2564], ["H", 0.8333, 0.0, 0.2564], ["H", 0.6667, 0.1667, 0.2564], ["H", 0.8333, 0.5, 0.2564], ["H", 0.0, 0.8333, 0.2564], ["H", 0.0, 0.3333, 0.2564], ["O", 0.6927, 0.3375, 0.7195], ["O", 0.9896, 0.5103, 0.7176], ["O", 0.5157, 0.7024, 0.7385], ["Si", 0.4891, 0.229, 0.8303], ["O", 0.632, 0.6279, 0.7772], ["Si", 0.4331, 0.9435, 0.7659], ["O", 0.0057, 0.3674, 0.9078], ["O", 0.6352, 0.3276, 0.6313], ["O", 0.291, 0.8904, 0.6801], ["O", 0.0913, 0.8534, 0.824], ["Si", 0.6677, 0.8669, 0.6677], ["O", 0.967, 0.1515, 0.8711], ["O", 0.3331, 0.1467, 0.965], ["O", 0.8452, 0.4899, 0.9166], ["O", 0.7008, 0.0305, 0.672], ["Si", 0.4317, 0.7522, 0.7167], ["O", 0.0278, 0.5743, 0.8734], ["O", 0.2691, 0.6229, 0.7091], ["O", 0.3229, 0.6744, 0.9649], ["O", 0.0821, 0.1811, 0.9206], ["O", 0.1286, 0.3553, 0.7287], ["O", 0.4955, 0.6158, 0.8273], ["O", 0.84, 0.6662, 0.6309], ["Si", 0.3674, 0.1981, 0.769], ["O", 0.8149, 0.1503, 0.964], ["O", 0.1486, 0.9736, 0.9211], ["O", 0.4023, 0.0814, 0.9058], ["Si", 0.7137, 0.875, 0.9003], ["Si", 0.1349, 0.5137, 0.7306], ["Si", 0.9161, 0.4327, 0.8927], ["Si", 0.6395, 0.7015, 0.8093], ["Si", 0.9173, 0.6078, 0.6535], ["O", 0.3535, 0.1972, 0.6319], ["Si", 0.0651, 0.1318, 0.8481], ["O", 0.7457, 0.0985, 0.8288], ["Be", 0.2457, 0.6501, 0.7872], ["O", 0.822, 0.6429, 0.962], ["O", 0.3414, 0.4863, 0.9185], ["Si", 0.787, 0.2638, 0.8373], ["Si", 0.6717, 0.0053, 0.9512], ["O", 0.585, 0.7229, 0.9133], ["O", 0.4713, 0.2884, 0.8609], ["O", 0.4468, 0.2872, 0.7396], ["O", 0.1486, 0.2798, 0.8295], ["O", 0.7953, 0.3118, 0.8711], ["Si", 0.0879, 0.3692, 0.8108], ["Si", 0.3178, 0.8581, 0.6469], ["Be", 0.6622, 0.006, 0.8005], ["Si", 0.9675, 0.9108, 0.7438], ["O", 0.6218, 0.5443, 0.7199], ["Si", 0.1846, 0.6789, 0.9508], ["O", 0.7098, 0.8807, 0.8663], ["O", 0.0244, 0.7301, 0.6751], ["O", 0.3797, 0.0483, 0.8318], ["Be", 0.3555, 0.6096, 0.8365], ["O", 0.8216, 0.8721, 0.6745], ["O", 0.3505, 0.04, 0.7646], ["Be", 0.7639, 0.9628, 0.8381], ["O", 0.99, 0.5331, 0.6325], ["O", 0.9913, 0.0724, 0.7374], ["O", 0.2008, 0.3357, 0.9641], ["Be", 0.2547, 0.9486, 0.9029], ["O", 0.4961, 0.3287, 0.682], ["O", 0.8404, 0.2005, 0.6302], ["Be", 0.4236, 0.2248, 0.891], ["O", 0.6165, 0.5014, 0.9208], ["O", 0.5268, 0.0036, 0.9637], ["O", 0.8741, 0.9065, 0.9119], ["Be", 0.3323, 0.122, 0.9328], ["Si", 0.0207, 0.0032, 0.9295], ["Si", 0.499, 0.3334, 0.6475], ["O", 0.3198, 0.7114, 0.6339], ["O", 0.9911, 0.9852, 0.6295], ["Si", 0.2206, 0.96, 0.8455], ["O", 0.9954, 0.9977, 0.9641], ["Si", 0.0946, 0.2305, 0.7532], ["O", 0.1742, 0.0745, 0.8586], ["O", 0.6767, 0.3576, 0.9626], ["O", 0.9806, 0.8847, 0.7777], ["Si", 0.8403, 0.4126, 0.7013], ["O", 0.7967, 0.7194, 0.8205], ["O", 0.6889, 0.0004, 0.9165], ["O", 0.0811, 0.8756, 0.7252], ["O", 0.8011, 0.4919, 0.6753], ["O", 0.5981, 0.0433, 0.7758], ["O", 0.2258, 0.5349, 0.8115], ["O", 0.1809, 0.8516, 0.6288], ["O", 0.3444, 0.2611, 0.9173], ["Si", 0.9818, 0.0017, 0.6644], ["O", 0.0387, 0.5335, 0.9632], ["Si", 0.5633, 0.3746, 0.7156], ["O", 0.2106, 0.7105, 0.9161], ["Si", 0.8503, 0.1734, 0.6647], ["O", 0.87, 0.3006, 0.6841], ["O", 0.9461, 0.3695, 0.8233], ["Si", 0.5128, 0.569, 0.929], ["O", 0.216, 0.8563, 0.8731], ["O", 0.683, 0.8728, 0.8068], ["O", 0.5206, 0.7736, 0.6854], ["O", 0.031, 0.2783, 0.7803], ["O", 0.15, 0.5742, 0.762], ["Be", 0.9931, 0.2278, 0.8996], ["Si", 0.95, 0.8574, 0.8122], ["O", 0.3104, 0.67, 0.8625], ["Si", 0.1952, 0.6883, 0.8803], ["O", 0.6722, 0.8634, 0.9653], ["Si", 0.7411, 0.498, 0.9407], ["O", 0.4678, 0.989, 0.6321], ["O", 0.3529, 0.8079, 0.7874], ["O", 0.8023, 0.801, 0.7341], ["O", 0.4299, 0.8889, 0.7313], ["O", 0.9468, 0.9985, 0.8268], ["O", 0.5027, 0.4782, 0.633], ["O", 0.644, 0.8262, 0.6327], ["O", 0.2194, 0.2042, 0.7664], ["O", 0.4377, 0.2716, 0.8], ["Si", 0.6445, 0.6682, 0.7435], ["O", 0.5043, 0.5439, 0.9644], ["Si", 0.1349, 0.8754, 0.6922], ["Si", 0.2452, 0.3214, 0.9311], ["O", 0.9914, 0.1562, 0.6685], ["O", 0.6564, 0.2782, 0.8229], ["O", 0.1226, 0.0076, 0.6776], ["O", 0.1779, 0.8167, 0.9647]]}, "structure_after_r2scan": {"lattice_angstrom": [[9.228, 5.328, 0.0], [-9.228, 5.328, 0.0], [0.0, 0.0, 45.92]], "sites_fractional": [["Si", 0.9969, 0.5077, 0.5973], ["Si", 0.1654, 0.8383, 0.5944], ["Si", 0.9936, 0.9965, 0.5967], ["Si", 0.1645, 0.3351, 0.5911], ["Si", 0.3288, 0.6768, 0.5992], ["Si", 0.3354, 0.1703, 0.5969], ["Si", 0.5013, 0.4976, 0.5986], ["Si", 0.6597, 0.8297, 0.5979], ["Si", 0.4948, 0.0004, 0.597], ["Si", 0.6609, 0.3321, 0.5962], ["Si", 0.8319, 0.6663, 0.5963], ["Si", 0.8306, 0.1688, 0.5971], ["C", 0.1639, 0.6684, 0.5825], ["C", 0.3325, 0.0048, 0.582], ["C", 0.1641, 0.1666, 0.584], ["C", 0.3337, 0.5057, 0.5868], ["C", 0.4971, 0.8344, 0.5835], ["C", 0.4973, 0.3348, 0.5817], ["C", 0.664, 0.666, 0.584], ["C", 0.8284, 0.9999, 0.5841], ["C", 0.6637, 0.1662, 0.5837], ["C", 0.829, 0.4983, 0.5827], ["C", 0.9969, 0.834, 0.5823], ["C", 0.9985, 0.338, 0.5839], ["Si", 0.1664, 0.667, 0.5419], ["Si", 0.334, 0.0015, 0.5416], ["Si", 0.1664, 0.1661, 0.5416], ["Si", 0.3341, 0.5018, 0.5423], ["Si", 0.4992, 0.8336, 0.5424], ["Si", 0.5001, 0.3337, 0.5416], ["Si", 0.6662, 0.6659, 0.5425], ["Si", 0.8314, 0.9991, 0.5425], ["Si", 0.6654, 0.1657, 0.5423], ["Si", 0.8325, 0.4998, 0.5419], ["Si", 0.999, 0.833, 0.5417], ["Si", 0.9995, 0.3344, 0.5416], ["C", 0.1667, 0.5, 0.5284], ["C", 0.3333, 0.8333, 0.5284], ["C", 0.1667, 1.0, 0.5284], ["C", 0.3333, 0.3333, 0.5284], ["C", 0.5, 0.6667, 0.5284], ["C", 0.5, 0.1667, 0.5284], ["C", 0.6667, 0.5, 0.5284], ["C", 0.8333, 0.8333, 0.5284], ["C", 0.6667, 1.0, 0.5284], ["C", 0.8333, 0.3333, 0.5284], ["C", 0.0, 0.6667, 0.5284], ["C", 0.0, 0.1667, 0.5284], ["Si", 0.1667, 0.5, 0.4871], ["Si", 0.3333, 0.8333, 0.4871], ["Si", 0.1667, 1.0, 0.4871], ["Si", 0.3333, 0.3333, 0.4871], ["Si", 0.5, 0.6667, 0.4871], ["Si", 0.5, 0.1667, 0.4871], ["Si", 0.6667, 0.5, 0.4871], ["Si", 0.8333, 0.8333, 0.4871], ["Si", 0.6667, 1.0, 0.4871], ["Si", 0.8333, 0.3333, 0.4871], ["Si", 0.0, 0.6667, 0.4871], ["Si", 0.0, 0.1667, 0.4871], ["C", 0.1667, 0.6667, 0.4734], ["C", 0.3333, 0.0, 0.4734], ["C", 0.1667, 0.1667, 0.4734], ["C", 0.3333, 0.5, 0.4734], ["C", 0.5, 0.8333, 0.4734], ["C", 0.5, 0.3333, 0.4734], ["C", 0.6667, 0.6667, 0.4734], ["C", 0.8333, 0.0, 0.4734], ["C", 0.6667, 0.1667, 0.4734], ["C", 0.8333, 0.5, 0.4734], ["C", 0.0, 0.8333, 0.4734], ["C", 0.0, 0.3333, 0.4734], ["Si", 0.1667, 0.6667, 0.4323], ["Si", 0.3333, 0.0, 0.4323], ["Si", 0.1667, 0.1667, 0.4323], ["Si", 0.3333, 0.5, 0.4323], ["Si", 0.5, 0.8333, 0.4323], ["Si", 0.5, 0.3333, 0.4323], ["Si", 0.6667, 0.6667, 0.4323], ["Si", 0.8333, 0.0, 0.4323], ["Si", 0.6667, 0.1667, 0.4323], ["Si", 0.8333, 0.5, 0.4323], ["Si", 0.0, 0.8333, 0.4323], ["Si", 0.0, 0.3333, 0.4323], ["C", 1.0, 0.5, 0.4187], ["C", 0.1667, 0.8333, 0.4187], ["C", 0.0, 0.0, 0.4187], ["C", 0.1667, 0.3333, 0.4187], ["C", 0.3333, 0.6667, 0.4187], ["C", 0.3333, 0.1667, 0.4187], ["C", 0.5, 0.5, 0.4187], ["C", 0.6667, 0.8333, 0.4187], ["C", 0.5, 1.0, 0.4187], ["C", 0.6667, 0.3333, 0.4187], ["C", 0.8333, 0.6667, 0.4187], ["C", 0.8333, 0.1667, 0.4187], ["Si", 1.0, 0.5, 0.3775], ["Si", 0.1667, 0.8333, 0.3775], ["Si", 0.0, 0.0, 0.3775], ["Si", 0.1667, 0.3333, 0.3775], ["Si", 0.3333, 0.6667, 0.3775], ["Si", 0.3333, 0.1667, 0.3775], ["Si", 0.5, 0.5, 0.3775], ["Si", 0.6667, 0.8333, 0.3775], ["Si", 0.5, 1.0, 0.3775], ["Si", 0.6667, 0.3333, 0.3775], ["Si", 0.8333, 0.6667, 0.3775], ["Si", 0.8333, 0.1667, 0.3775], ["C", 0.1667, 0.6667, 0.3637], ["C", 0.3333, 0.0, 0.3637], ["C", 0.1667, 0.1667, 0.3637], ["C", 0.3333, 0.5, 0.3637], ["C", 0.5, 0.8333, 0.3637], ["C", 0.5, 0.3333, 0.3637], ["C", 0.6667, 0.6667, 0.3637], ["C", 0.8333, 0.0, 0.3637], ["C", 0.6667, 0.1667, 0.3637], ["C", 0.8333, 0.5, 0.3637], ["C", 0.0, 0.8333, 0.3637], ["C", 0.0, 0.3333, 0.3637], ["H", 0.1667, 0.6667, 0.3404], ["H", 0.3333, 0.0, 0.3404], ["H", 0.1667, 0.1667, 0.3404], ["H", 0.3333, 0.5, 0.3404], ["H", 0.5, 0.8333, 0.3404], ["H", 0.5, 0.3333, 0.3404], ["H", 0.6667, 0.6667, 0.3404], ["H", 0.8333, 0.0, 0.3404], ["H", 0.6667, 0.1667, 0.3404], ["H", 0.8333, 0.5, 0.3404], ["H", 0.0, 0.8333, 0.3404], ["H", 0.0, 0.3333, 0.3404], ["Si", 0.0069, 0.5014, 0.9998], ["Si", 0.1708, 0.8297, 0.0003], ["Si", 0.0012, 0.997, 0.0001], ["Si", 0.1739, 0.3295, 0.9995], ["Si", 0.3348, 0.6655, 0.0014], ["Si", 0.3348, 0.161, 0.9993], ["Si", 0.5011, 0.5044, 0.9998], ["Si", 0.6699, 0.8351, 0.0012], ["Si", 0.5036, 0.9986, 0.9999], ["Si", 0.6681, 0.334, 0.9993], ["Si", 0.8334, 0.6596, 0.9981], ["Si", 0.8342, 0.1648, 0.0], ["C", 0.1688, 0.665, 0.0154], ["C", 0.3366, 0.9966, 0.0136], ["C", 0.1684, 0.1626, 0.0137], ["C", 0.3341, 0.4987, 0.0141], ["C", 0.5016, 0.8317, 0.0144], ["C", 0.5007, 0.3343, 0.0125], ["C", 0.6712, 0.6674, 0.013], ["C", 0.8372, 0.0005, 0.0144], ["C", 0.6682, 0.1677, 0.0135], ["C", 0.837, 0.4977, 0.0132], ["C", 0.0007, 0.8286, 0.0122], ["C", 0.0042, 0.3316, 0.0117], ["Si", 0.1669, 0.6664, 0.0554], ["Si", 0.3341, 0.9992, 0.0546], ["Si", 0.1669, 0.166, 0.0545], ["Si", 0.3333, 0.4995, 0.0549], ["Si", 0.4998, 0.833, 0.055], ["Si", 0.4999, 0.3336, 0.0541], ["Si", 0.6679, 0.6669, 0.0544], ["Si", 0.8342, 0.0003, 0.0549], ["Si", 0.6667, 0.1671, 0.0545], ["Si", 0.8342, 0.4998, 0.0543], ["Si", 0.9997, 0.8319, 0.0541], ["Si", 0.0007, 0.3329, 0.0541], ["C", 0.1667, 0.5, 0.0684], ["C", 0.3333, 0.8333, 0.0684], ["C", 0.1667, 1.0, 0.0684], ["C", 0.3333, 0.3333, 0.0684], ["C", 0.5, 0.6667, 0.0684], ["C", 0.5, 0.1667, 0.0684], ["C", 0.6667, 0.5, 0.0684], ["C", 0.8333, 0.8333, 0.0684], ["C", 0.6667, 1.0, 0.0684], ["C", 0.8333, 0.3333, 0.0684], ["C", 0.0, 0.6667, 0.0684], ["C", 0.0, 0.1667, 0.0684], ["Si", 0.1667, 0.5, 0.1097], ["Si", 0.3333, 0.8333, 0.1097], ["Si", 0.1667, 1.0, 0.1097], ["Si", 0.3333, 0.3333, 0.1097], ["Si", 0.5, 0.6667, 0.1097], ["Si", 0.5, 0.1667, 0.1097], ["Si", 0.6667, 0.5, 0.1097], ["Si", 0.8333, 0.8333, 0.1097], ["Si", 0.6667, 1.0, 0.1097], ["Si", 0.8333, 0.3333, 0.1097], ["Si", 0.0, 0.6667, 0.1097], ["Si", 0.0, 0.1667, 0.1097], ["C", 0.1667, 0.6667, 0.1234], ["C", 0.3333, 0.0, 0.1234], ["C", 0.1667, 0.1667, 0.1234], ["C", 0.3333, 0.5, 0.1234], ["C", 0.5, 0.8333, 0.1234], ["C", 0.5, 0.3333, 0.1234], ["C", 0.6667, 0.6667, 0.1234], ["C", 0.8333, 0.0, 0.1234], ["C", 0.6667, 0.1667, 0.1234], ["C", 0.8333, 0.5, 0.1234], ["C", 0.0, 0.8333, 0.1234], ["C", 0.0, 0.3333, 0.1234], ["Si", 0.1667, 0.6667, 0.1645], ["Si", 0.3333, 0.0, 0.1645], ["Si", 0.1667, 0.1667, 0.1645], ["Si", 0.3333, 0.5, 0.1645], ["Si", 0.5, 0.8333, 0.1645], ["Si", 0.5, 0.3333, 0.1645], ["Si", 0.6667, 0.6667, 0.1645], ["Si", 0.8333, 0.0, 0.1645], ["Si", 0.6667, 0.1667, 0.1645], ["Si", 0.8333, 0.5, 0.1645], ["Si", 0.0, 0.8333, 0.1645], ["Si", 0.0, 0.3333, 0.1645], ["C", 1.0, 0.5, 0.1781], ["C", 0.1667, 0.8333, 0.1781], ["C", 0.0, 0.0, 0.1781], ["C", 0.1667, 0.3333, 0.1781], ["C", 0.3333, 0.6667, 0.1781], ["C", 0.3333, 0.1667, 0.1781], ["C", 0.5, 0.5, 0.1781], ["C", 0.6667, 0.8333, 0.1781], ["C", 0.5, 1.0, 0.1781], ["C", 0.6667, 0.3333, 0.1781], ["C", 0.8333, 0.6667, 0.1781], ["C", 0.8333, 0.1667, 0.1781], ["Si", 1.0, 0.5, 0.2193], ["Si", 0.1667, 0.8333, 0.2193], ["Si", 0.0, 0.0, 0.2193], ["Si", 0.1667, 0.3333, 0.2193], ["Si", 0.3333, 0.6667, 0.2193], ["Si", 0.3333, 0.1667, 0.2193], ["Si", 0.5, 0.5, 0.2193], ["Si", 0.6667, 0.8333, 0.2193], ["Si", 0.5, 1.0, 0.2193], ["Si", 0.6667, 0.3333, 0.2193], ["Si", 0.8333, 0.6667, 0.2193], ["Si", 0.8333, 0.1667, 0.2193], ["C", 0.1667, 0.6667, 0.2331], ["C", 0.3333, 0.0, 0.2331], ["C", 0.1667, 0.1667, 0.2331], ["C", 0.3333, 0.5, 0.2331], ["C", 0.5, 0.8333, 0.2331], ["C", 0.5, 0.3333, 0.2331], ["C", 0.6667, 0.6667, 0.2331], ["C", 0.8333, 0.0, 0.2331], ["C", 0.6667, 0.1667, 0.2331], ["C", 0.8333, 0.5, 0.2331], ["C", 0.0, 0.8333, 0.2331], ["C", 0.0, 0.3333, 0.2331], ["H", 0.1667, 0.6667, 0.2564], ["H", 0.3333, 0.0, 0.2564], ["H", 0.1667, 0.1667, 0.2564], ["H", 0.3333, 0.5, 0.2564], ["H", 0.5, 0.8333, 0.2564], ["H", 0.5, 0.3333, 0.2564], ["H", 0.6667, 0.6667, 0.2564], ["H", 0.8333, 0.0, 0.2564], ["H", 0.6667, 0.1667, 0.2564], ["H", 0.8333, 0.5, 0.2564], ["H", 0.0, 0.8333, 0.2564], ["H", 0.0, 0.3333, 0.2564], ["O", 0.7109, 0.3668, 0.7236], ["O", 0.0043, 0.4916, 0.7126], ["O", 0.5477, 0.7267, 0.7401], ["Si", 0.4732, 0.1958, 0.8297], ["O", 0.607, 0.5922, 0.7784], ["Si", 0.4076, 0.9014, 0.7671], ["O", 0.9968, 0.3472, 0.9074], ["O", 0.6368, 0.3234, 0.6314], ["O", 0.2916, 0.8829, 0.6804], ["O", 0.07, 0.8122, 0.8267], ["Si", 0.6598, 0.8451, 0.6676], ["O", 0.9562, 0.122, 0.8722], ["O", 0.3301, 0.1409, 0.9652], ["O", 0.8345, 0.4657, 0.917], ["O", 0.6869, 0.0065, 0.6704], ["Si", 0.4332, 0.7308, 0.718], ["O", 0.0146, 0.5544, 0.8739], ["O", 0.2827, 0.581, 0.7127], ["O", 0.3202, 0.6656, 0.9657], ["O", 0.0738, 0.1659, 0.9217], ["O", 0.1069, 0.3109, 0.7278], ["O", 0.4773, 0.5783, 0.8295], ["O", 0.8412, 0.6613, 0.6315], ["Si", 0.3558, 0.1592, 0.768], ["O", 0.8131, 0.1446, 0.9645], ["O", 0.1422, 0.9576, 0.922], ["O", 0.3952, 0.0649, 0.9067], ["Si", 0.7075, 0.8591, 0.9018], ["Si", 0.1314, 0.4763, 0.7299], ["Si", 0.9041, 0.4097, 0.8925], ["Si", 0.6188, 0.6646, 0.8107], ["Si", 0.9186, 0.6003, 0.6533], ["O", 0.3531, 0.1904, 0.6324], ["Si", 0.0481, 0.0954, 0.8487], ["O", 0.7256, 0.0616, 0.8304], ["Be", 0.2226, 0.6048, 0.7871], ["O", 0.8191, 0.6312, 0.9622], ["O", 0.3357, 0.4727, 0.9195], ["Si", 0.7716, 0.2297, 0.8377], ["Si", 0.6711, 0.9998, 0.9514], ["O", 0.5781, 0.7127, 0.9162], ["O", 0.4547, 0.2586, 0.8598], ["O", 0.4466, 0.2309, 0.7382], ["O", 0.1329, 0.2403, 0.8295], ["O", 0.7844, 0.2854, 0.8711], ["Si", 0.0719, 0.3281, 0.8104], ["Si", 0.3185, 0.8544, 0.6469], ["Be", 0.6396, 0.9676, 0.8022], ["Si", 0.96, 0.8691, 0.7452], ["O", 0.5642, 0.5057, 0.7226], ["Si", 0.1812, 0.6673, 0.9513], ["O", 0.6985, 0.8517, 0.8678], ["O", 0.0264, 0.7204, 0.6751], ["O", 0.3626, 0.0154, 0.8315], ["Be", 0.3356, 0.5731, 0.837], ["O", 0.8153, 0.8553, 0.6756], ["O", 0.3218, 0.9943, 0.7673], ["Be", 0.7461, 0.9269, 0.839], ["O", 0.9917, 0.5266, 0.6325], ["O", 0.971, 0.0257, 0.739], ["O", 0.1972, 0.3246, 0.9645], ["Be", 0.2482, 0.9322, 0.9033], ["O", 0.5013, 0.3117, 0.6822], ["O", 0.8442, 0.1952, 0.6316], ["Be", 0.4123, 0.2036, 0.8905], ["O", 0.611, 0.4888, 0.9216], ["O", 0.527, 0.9989, 0.9642], ["O", 0.8661, 0.8882, 0.9138], ["Be", 0.3252, 0.1086, 0.9331], ["Si", 0.0152, 0.9889, 0.9303], ["Si", 0.4998, 0.3255, 0.6478], ["O", 0.32, 0.7078, 0.6343], ["O", 0.9916, 0.9871, 0.6313], ["Si", 0.2053, 0.9272, 0.846], ["O", 0.9933, 0.9878, 0.9649], ["Si", 0.0783, 0.1888, 0.7524], ["O", 0.1582, 0.0399, 0.8595], ["O", 0.6732, 0.3483, 0.9637], ["O", 0.9717, 0.8506, 0.7796], ["Si", 0.8412, 0.406, 0.7015], ["O", 0.7765, 0.6813, 0.8213], ["O", 0.6883, 0.9905, 0.9168], ["O", 0.0838, 0.851, 0.7264], ["O", 0.8039, 0.4838, 0.675], ["O", 0.5713, 0.0018, 0.7777], ["O", 0.2076, 0.4948, 0.8119], ["O", 0.1814, 0.8491, 0.6295], ["O", 0.335, 0.2453, 0.9167], ["Si", 0.9748, 0.9909, 0.6664], ["O", 0.0352, 0.5251, 0.9641], ["Si", 0.5547, 0.3531, 0.7168], ["O", 0.2017, 0.6867, 0.9165], ["Si", 0.835, 0.1551, 0.666], ["O", 0.824, 0.2626, 0.6872], ["O", 0.9304, 0.3286, 0.823], ["Si", 0.5067, 0.5551, 0.9299], ["O", 0.2107, 0.8336, 0.8744], ["O", 0.6621, 0.8357, 0.8086], ["O", 0.5145, 0.7517, 0.6858], ["O", 0.0171, 0.2338, 0.7803], ["O", 0.1284, 0.5247, 0.7619], ["Be", 0.9862, 0.208, 0.8994], ["Si", 0.9317, 0.8182, 0.8137], ["O", 0.293, 0.6358, 0.863], ["Si", 0.1834, 0.663, 0.8809], ["O", 0.6715, 0.8595, 0.9661], ["Si", 0.7368, 0.4852, 0.941], ["O", 0.4679, 0.9859, 0.6324], ["O", 0.3275, 0.7628, 0.7879], ["O", 0.8023, 0.7398, 0.7354], ["O", 0.4027, 0.8519, 0.732], ["O", 0.9274, 0.959, 0.8285], ["O", 0.5016, 0.471, 0.6339], ["O", 0.6388, 0.8062, 0.6327], ["O", 0.2158, 0.1777, 0.7631], ["O", 0.4246, 0.2374, 0.7988], ["Si", 0.6338, 0.6411, 0.7451], ["O", 0.5007, 0.5333, 0.9652], ["Si", 0.1348, 0.8633, 0.6929], ["Si", 0.2385, 0.307, 0.9314], ["O", 0.9759, 0.1402, 0.6727], ["O", 0.6409, 0.2436, 0.8233], ["O", 0.1139, 0.9945, 0.6803], ["O", 0.1782, 0.8079, 0.965]]}, "definitions": "The barrier for holes is the channel's valence edge less the insulator's, and that for electrons is the insulator's conduction edge less the channel's. By our own rule, the glass's valence edge passes over one filled level for every 20 anions, which in oxides usually puts it 0.2 to 0.7 eV under the highest, and with nitrogen can put it further. Its conduction edge passes over up to as many empty levels that are spread over fewer than ten atoms.", "run_times": ["r²SCAN and HSE06 on the channel's crystal (8 atoms): 8 s on 16 vCPUs (Intel Xeon).", "melt, quench and vibrations of the glass with PET-MAD, 6 runs (126 atoms): 2,245 to 2,468 s each on 4 vCPUs (AMD EPYC).", "r²SCAN relaxation of the glass in the DFT code, 6 runs (126 atoms): 110 to 371 s each on 16 vCPUs (AMD EPYC).", "levels of the glass in the DFT code, once with HSE06 and twice with dielectric-dependent PBE0, 6 runs (126 atoms): 200 to 376 s each on 16 vCPUs (AMD EPYC, Intel Xeon).", "melt and quench of the insulator on the channel with PET-MAD, 10 runs (292 atoms): 697 to 2,661 s each on 16 vCPUs (AMD EPYC, Intel Xeon).", "r²SCAN relaxation of the stack in the DFT code, 10 runs (388 atoms): 176 to 300 s each on 16 vCPUs (AMD EPYC, Intel Xeon)."]}